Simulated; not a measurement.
{"formula": "Mn2(OH)2BrCl", "space_group": "P3m1", "property": "relaxed structure and formation energy", "method": {"name": "r²SCAN+U+rVV10 (U = 1.7 eV on Mn)", "program": "dft", "known_error": "On oxides and halides with a U in our tests, it missed measured formation enthalpies by 0.03 eV per atom and volumes by 2% on average. Its competing phases and elements may have used any of our builds. Put on one zero, their energies agreed within 0.13 meV per atom in nine of ten, but about one magnetic run in fifty ended in another state."}, "notes": ["A learned potential took the relaxation's first steps, and DFT finished it. No distortion of lower symmetry was looked for, except any that an order of spins or orbitals brings, so the crystal may be unstable against one.", "The hull is built from a list of measured and predicted phases of these elements, in the same method. Most of those were relaxed by a learned potential and then loosely by DFT, which in a few left the potential's cell as it was.", "The energies of the metals with a U, and of O₂, F₂ and Cl₂, each have a shift that is fitted to measured formation enthalpies.", "The formation energy leaves out zero-point energy, which matters with so much hydrogen.", "A label such as Mn1 counts that element's sites, in the structure's order.", "Our list of phases has no other structure of this formula, so none was compared.", "Its gap is called direct or indirect in the zone of the magnetic cell, which is 4 times as large as the crystal's primitive cell and folds its bands.", "In our tests on oxides of divalent Mn or Ni, the gap in r²SCAN with a U was mostly too narrow, by up to 1.8 eV.", "r²SCAN+U+rVV10 can choose the wrong magnetic order, or give one to a crystal that really has none."], "caution": "Some of these results are doubtful; see the notes after them.", "values": {"formation_energy_eV_per_atom": -1.487, "energy_above_hull_meV_per_atom": 23, "band_gap_eV": 3.15, "gap_is_direct": true, "least_direct_gap_eV": 3.15, "density_g_per_cm3": 3.84, "volume_Å3_per_atom": 14.01, "magnetic_order": "antiferromagnetic", "kind_of_order_is_decided_in_this_method": true, "net_moment_μB_per_formula_unit": 0.0, "dimensions_of_bonding": 2, "is_polar": true, "nearest_neighbours_Å": {"O–H": 0.97, "Mn–O": 2.17, "H–Cl": 2.61, "H–Br": 2.7}, "neighbours": {"Mn1": "3 O at 2.17 Å and 3 Cl at 2.64 Å [MnO₃Cl₃ octahedron, angles 81 to 109°]", "Mn2": "3 O at 2.17 Å and 3 Br at 2.75 Å [MnO₃Br₃ octahedron, angles 80 to 109°]", "O1 and O2": "1 H at 0.97 Å and 3 Mn at 2.17 Å", "H1": "1 O at 0.97 Å, facing 3 Cl at 2.61 Å (O–H···Cl 128°)", "H2": "1 O at 0.97 Å, facing 3 Br at 2.70 Å (O–H···Br 131°)", "Br": "3 H at 2.70 Å (bonded to other atoms) and 3 Mn at 2.75 Å", "Cl": "3 H at 2.61 Å (bonded to other atoms) and 3 Mn at 2.64 Å"}, "shortest_distances_of_other_pairs_Å": {"Mn–Mn": 3.54}, "lowest_mixture_of_other_formulas": [{"formula": "Mn(OH)Br", "space_group": "C2/m", "share_of_atoms": 0.5, "formation_energy_eV_per_atom": -1.435, "structure_is_from": "our own calculations"}, {"formula": "Mn(OH)Cl", "space_group": "P2_1/c", "share_of_atoms": 0.5, "formation_energy_eV_per_atom": -1.583, "structure_is_by_analogy": true}], "energy_above_that_mixture_meV_per_atom": 23}, "structure": {"cell": {"a": 3.545, "c": 10.298}, "sites": [["Mn", "1a", 0, 0, 0], ["Mn", "1b", "1/3", "2/3", 0.4846], ["O", "1c", "2/3", "1/3", 0.4132], ["O", "1c", "2/3", "1/3", 0.9286], ["H", "1c", "2/3", "1/3", 0.3191], ["H", "1c", "2/3", "1/3", 0.8343], ["Br", "1a", 0, 0, 0.663], ["Cl", "1b", "1/3", "2/3", 0.1616]], "relaxed_in": "r²SCAN+U+rVV10 (U = 1.7 eV on Mn)", "before_relaxation": {"source": "a calculated one from the Open Quantum Materials Database", "space_group": "P3m1", "cell": {"a": 3.544, "c": 10.483}, "sites": [["Mn", "1a", 0, 0, 0], ["Mn", "1b", "1/3", "2/3", 0.493], ["O", "1c", "2/3", "1/3", 0.4183], ["O", "1c", "2/3", "1/3", 0.927], ["H", "1c", "2/3", "1/3", 0.3246], ["H", "1c", "2/3", "1/3", 0.8332], ["Br", "1a", 0, 0, 0.667], ["Cl", "1b", "1/3", "2/3", 0.158]]}}, "notes_on_the_results": {"notes": ["Through its 3 O and 3 Cl, Mn1 shares edges with 6 Mn. Through its 3 O and 3 Br, Mn2 shares edges with 6 Mn.", "The strongest bonds, judged by their lengths, form layers, and the shortest contact between those is H–Cl at 2.61 Å. Between atoms other than H it is O–Cl at 3.30 Å.", "The formation energy is relative to Mn's fitted energy, O₂'s fitted energy, H₂ molecules, solid Br₂ and Cl₂'s fitted energy.", "In rougher runs, whose k-points may differ, another magnetic order lies only 1.9 meV per Mn above the one that is given, and has a gap in r²SCAN+U+rVV10 that is about 0.6 eV narrower.", "Occupations of the d shells' natural orbitals, out of 1 for each spin, with U = 1.7 eV on Mn: Mn1, majority 1.00 × 3, 0.99 × 2 and minority 0.08 × 2, 0.02 × 3; Mn2, majority 1.00 × 3, 0.99 × 2 and minority 0.09 × 2, 0.03 × 2, 0.02."]}, "run_times": {"relaxation_and_ground_state": ["The learned potential PET-OMat, first guess at the structure, which DFT may not use (8 atoms): 12 s on 4 vCPUs (AMD EPYC).", "r²SCAN+U+rVV10 single point, 10 runs (spin-polarised): from 9 s (8 atoms, 72 k-points, light settings) to 17 s (16 atoms, 36 k-points, light settings) on 4 vCPUs (Intel Xeon), summing to 2.1 min.", "r²SCAN+U+rVV10 single point, 4 runs (32 atoms, 24 k-points, spin-polarised, light settings): 10 to 19 s each on 16 vCPUs (Intel Xeon), summing to 64 s.", "r²SCAN+U+rVV10 relaxation, 6 runs (spin-polarised): from 11 s (8 atoms, 432 k-points, 2 steps) to 85 s (32 atoms, 144 k-points, 5 steps) on 16 vCPUs (Intel Xeon), summing to 3.2 min.", "r²SCAN+U+rVV10 single point with band energies, 2 runs (32 atoms, 144 k-points, spin-polarised): 70 s (bands at 21 k-points) and 1.8 min (bands at 73 k-points) on 16 vCPUs (Intel Xeon).", "Together these used 2.1 vCPU-hours."]}}